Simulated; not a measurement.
{"formula": "NaZn(OH)3", "space_group": "P4_2bc", "property": "a calculation that gave no result", "of": {"calculation": "Bader's analysis"}, "method": {"name": "Bader's analysis, for the crystal as relaxed in r²SCAN", "program": "dft"}, "notes": ["The remaining notes are on the crystal's structure and ground state.", "The gap in r²SCAN is typically 20 to 30% too narrow, by our tests."], "structure": {"cell": {"a": 10.769, "c": 5.237}, "sites": [["Na", "8c", 0.0921, 0.1196, 0], ["Zn", "8c", 0.0556, 0.3076, 0.4681], ["O", "8c", 0.0662, 0.3305, 0.0893], ["O", "8c", 0.0991, 0.1327, 0.5275], ["O", "8c", 0.1223, 0.6858, 0.5326], ["H", "8c", 0.0172, 0.642, 0.0399], ["H", "8c", 0.1364, 0.811, 0.0243], ["H", "8c", 0.1412, 0.6785, 0.7139]], "relaxed_in": "r²SCAN", "starting_structure": "a calculated one from the Materials Project"}, "ground_state": {"method": "r²SCAN", "program": "dft", "energy_above_hull_meV_per_atom": 0, "magnetic_order": "none"}, "notes_on_the_results": {"notes": ["The DFT code has no result, since this run didn't finish."]}, "run_times": {"this_calculation": ["r²SCAN single point with Bader charges, stopped by an error, 3 runs (64 atoms, 72 k-points): 8.8 to 11 min each on 16 vCPUs (AMD EPYC), summing to 30 min."]}}